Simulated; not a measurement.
{"material": "amorphous Ba₀.₇Sc₀.₃O₁.₁₅ on GaAs", "family": "amorphous insulators on silicon, germanium and other cubic channels", "design": {"channel": "GaAs", "host": "Ba", "guest": "Sc", "share": 0.3, "nitrogen": 0}, "what": "one periodic stack of amorphous Ba₀.₇Sc₀.₃O₁.₁₅ and GaAs(001), with two interfaces", "formula": "Ba38Ga48Sc16As40O74", "method": "A stack is periodic, with two abrupt interfaces on GaAs(001), and has no native oxide, interlayer, hydrogen or fixed charge. Both of the channel's faces end in Ga. The insulator has just enough extra anions to take the electrons of the faces' cut bonds. The insulator was melted and quenched between the faces by the learned potential PET-MAD, with every mass set to 25 u, under restraints that keep the channel whole, its back bonds free of anions, the anions apart and the film unpolarised. Then r²SCAN relaxed it for up to about eight steps at one k-point, with the channel's inner planes held, and lined up the two sides by the potentials at their atoms. The insulator's edges are medians over 6 cells of the glass alone, which PET-MAD quenched and r²SCAN relaxed. They are from PBE0 with 1/ε∞ of exact exchange, in one snapshot of PET-MAD's zero-point and 300 K vibrations. The channel's edges are HSE06's at r²SCAN's lattice, with the valence edge raised as spin–orbit coupling raises r²SCAN's. The code is our DFT code, but for the channel's lattice and spin–orbit shift and the glass's ε∞, which are VASP's.", "check_against_measurements": {"summary": "This method failed its check, against internal photoemission from one group on 12 channels and photoemission from seven groups on silicon. Between channels, a change in the insulator's conduction edge over the channel's valence edge was 0.68 eV off (root mean square), where 0.5 was allowed and predicting no change gives 0.70. A change of insulator was 0.69 eV off for electrons, against 0.64, and 0.87 for holes, against 0.92. Without silica, both were about twice as far off as predicting no change. Against internal photoemission, the conduction edges of insulators other than silica lay 0.5 eV too low on silicon, on average, and 0.5 eV too high on germanium. Barriers for holes were 0.7 eV too high on average, and Al₂O₃'s and HfO₂'s on silicon 0.9 to 2.3 eV too high. Nine of the alloy channels weren't compared, SiGe among them. The channel's gap, which the barrier for electrons subtracts, is unchecked, as are the density, the permittivity and the bonds.", "properties": {}}, "caveats": ["The potential feels no long-range field, and it sets where the ions near the interface end up, and so the interface's dipole. Melting eight pairs again in r²SCAN moved their mean barriers by up to 0.7 eV, and the standard errors leave that out.", "A stack has a gap if r²SCAN gives it over 0.3 eV at its one k-point. The others are averaged in, and the mean is unsound if they are the majority.", "By our own rule, a cell is partly crystallised if its cations' strongest Bragg peak is over half a perfect crystal's. Glassy ones have 0.15 to 0.4 of it, and some lie between.", "The hybrid's gaps of these glasses can miss those of real films by about 2 eV either way. Silica's is 9.9 eV against a measured 8.9 (Afanas'ev and Stesmans, 2000)."], "this_stack": {"electron_barrier_ev": 1.22, "hole_barrier_ev": 2.009, "r2scan_gap_at_one_k_point_ev": 1.831}, "mean_of_all_stacks": {"electron_barrier_ev": 1.27, "hole_barrier_ev": 1.96, "percent_with_a_gap": 90.0}, "partly_crystallised": false, "strongest_bragg_peak_of_the_cations": 0.21, "mean_atom_of_the_channel_faces": {"bonds_to_insulator_anions": 2.0, "bonds_to_insulator_cations": 0.062, "bonds_along_the_face": 0.0, "share_with_under_four_bonds": 0.0}, "largest_force_left_ev_angstrom": 0.239, "quench_ps": 13.8, "structure_from_learned_potential": {"lattice_angstrom": [[11.336, 0.0, 0.0], [0.0, 11.336, 0.0], [0.0, 0.0, 37.201]], "sites_fractional": [["Ga", 0.9864, 0.9892, 0.3805], ["Ga", 0.2569, 0.2727, 0.3806], ["Ga", 0.9723, 0.4781, 0.3883], ["Ga", 0.2777, 0.7638, 0.3767], ["Ga", 0.471, 0.9901, 0.3859], ["Ga", 0.7557, 0.2721, 0.3824], ["Ga", 0.4928, 0.4751, 0.3776], ["Ga", 0.7544, 0.7773, 0.3832], ["As", 0.1141, 0.3815, 0.3448], ["As", 0.3693, 0.1278, 0.3448], ["As", 0.1248, 0.8724, 0.3429], ["As", 0.3882, 0.6251, 0.3409], ["As", 0.6253, 0.368, 0.3397], ["As", 0.8738, 0.1318, 0.3456], ["As", 0.6169, 0.8853, 0.3453], ["As", 0.8709, 0.6271, 0.3484], ["Ga", 0.9997, 0.2514, 0.3052], ["Ga", 0.2486, 0.0013, 0.3051], ["Ga", 0.9981, 0.746, 0.3058], ["Ga", 0.2487, 0.5017, 0.3055], ["Ga", 0.4959, 0.2437, 0.3039], ["Ga", 0.7485, 0.0029, 0.3063], ["Ga", 0.506, 0.7555, 0.3041], ["Ga", 0.7516, 0.5035, 0.3055], ["As", 0.125, 0.125, 0.2666], ["As", 0.375, 0.375, 0.2666], ["As", 0.125, 0.625, 0.2666], ["As", 0.375, 0.875, 0.2666], ["As", 0.625, 0.125, 0.2666], ["As", 0.875, 0.375, 0.2666], ["As", 0.625, 0.625, 0.2666], ["As", 0.875, 0.875, 0.2666], ["Ga", 0.0, 0.0, 0.2286], ["Ga", 0.25, 0.25, 0.2286], ["Ga", 0.0, 0.5, 0.2286], ["Ga", 0.25, 0.75, 0.2286], ["Ga", 0.5, 0.0, 0.2286], ["Ga", 0.75, 0.25, 0.2286], ["Ga", 0.5, 0.5, 0.2286], ["Ga", 0.75, 0.75, 0.2286], ["As", 0.125, 0.375, 0.1905], ["As", 0.375, 0.125, 0.1905], ["As", 0.125, 0.875, 0.1905], ["As", 0.375, 0.625, 0.1905], ["As", 0.625, 0.375, 0.1905], ["As", 0.875, 0.125, 0.1905], ["As", 0.625, 0.875, 0.1905], ["As", 0.875, 0.625, 0.1905], ["Ga", 0.0, 0.25, 0.1524], ["Ga", 0.25, 0.0, 0.1524], ["Ga", 0.0, 0.75, 0.1524], ["Ga", 0.25, 0.5, 0.1524], ["Ga", 0.5, 0.25, 0.1524], ["Ga", 0.75, 0.0, 0.1524], ["Ga", 0.5, 0.75, 0.1524], ["Ga", 0.75, 0.5, 0.1524], ["As", 0.125, 0.125, 0.1143], ["As", 0.375, 0.375, 0.1143], ["As", 0.125, 0.625, 0.1143], ["As", 0.375, 0.875, 0.1143], ["As", 0.625, 0.125, 0.1143], ["As", 0.875, 0.375, 0.1143], ["As", 0.625, 0.625, 0.1143], ["As", 0.875, 0.875, 0.1143], ["Ga", 0.9932, 0.0066, 0.0767], ["Ga", 0.2503, 0.2514, 0.0751], ["Ga", 0.999, 0.5004, 0.0749], ["Ga", 0.2459, 0.754, 0.0779], ["Ga", 0.5003, 0.0018, 0.0754], ["Ga", 0.7527, 0.2482, 0.0745], ["Ga", 0.5042, 0.4961, 0.0774], ["Ga", 0.7531, 0.749, 0.0744], ["As", 0.1277, 0.3777, 0.0357], ["As", 0.3758, 0.1259, 0.0355], ["As", 0.1206, 0.8832, 0.0408], ["As", 0.3762, 0.6298, 0.0435], ["As", 0.628, 0.3748, 0.0371], ["As", 0.8823, 0.128, 0.0326], ["As", 0.6274, 0.8798, 0.037], ["As", 0.8913, 0.6338, 0.0348], ["Ga", 0.0366, 0.2315, 0.9937], ["Ga", 0.225, 0.0116, 0.0007], ["Ga", 0.0098, 0.7981, 0.9924], ["Ga", 0.2751, 0.5018, 0.0034], ["Ga", 0.4809, 0.2752, 0.9983], ["Ga", 0.7768, 0.9764, 0.9967], ["Ga", 0.5091, 0.7312, 0.0046], ["Ga", 0.7379, 0.5238, 0.0024], ["O", 0.837, 0.4603, 0.5524], ["O", 0.3354, 0.8618, 0.6521], ["O", 0.3793, 0.3935, 0.985], ["Sc", 0.7056, 0.4188, 0.4463], ["O", 0.9586, 0.0052, 0.7254], ["O", 0.4589, 0.9999, 0.8186], ["Ba", 0.4755, 0.591, 0.774], ["Sc", 0.3955, 0.6223, 0.8636], ["O", 0.5888, 0.0552, 0.7486], ["Ba", 0.9163, 0.2549, 0.5513], ["Ba", 0.0238, 0.2424, 0.8297], ["O", 0.3654, 0.1703, 0.5088], ["Ba", 0.1744, 0.5141, 0.7459], ["O", 0.6212, 0.3694, 0.4942], ["Sc", 0.5474, 0.393, 0.6943], ["O", 0.2363, 0.677, 0.417], ["Ba", 0.7201, 0.0177, 0.4437], ["O", 0.2211, 0.4974, 0.6701], ["O", 0.7033, 0.8825, 0.5033], ["O", 0.1162, 0.0627, 0.503], ["Ba", 0.6847, 0.4048, 0.614], ["O", 0.3738, 0.4633, 0.8859], ["O", 0.6271, 0.6331, 0.9888], ["Ba", 0.4152, 0.6555, 0.6399], ["O", 0.8524, 0.3847, 0.4063], ["O", 0.6033, 0.6532, 0.5056], ["O", 0.1438, 0.1245, 0.9744], ["Sc", 0.6407, 0.7276, 0.8367], ["O", 0.2552, 0.0133, 0.7477], ["Ba", 0.8534, 0.8678, 0.6573], ["O", 0.3693, 0.0215, 0.8941], ["Sc", 0.0812, 0.1271, 0.6272], ["O", 0.5347, 0.8024, 0.7401], ["O", 0.0553, 0.0101, 0.424], ["O", 0.8143, 0.7176, 0.7129], ["Ba", 0.9972, 0.5303, 0.5043], ["Sc", 0.2751, 0.7448, 0.9442], ["Sc", 0.7689, 0.1014, 0.6166], ["O", 0.2365, 0.5684, 0.9596], ["O", 0.9235, 0.7505, 0.4908], ["Sc", 0.2331, 0.5051, 0.4284], ["Ba", 0.531, 0.4972, 0.937], ["O", 0.7924, 0.5355, 0.477], ["Ba", 0.6131, 0.7843, 0.5645], ["Ba", 0.9136, 0.9483, 0.5276], ["O", 0.3201, 0.761, 0.8906], ["O", 0.2147, 0.2759, 0.8666], ["O", 0.4553, 0.7536, 0.9582], ["Ba", 0.0067, 0.2136, 0.4554], ["O", 0.1665, 0.236, 0.663], ["Ba", 0.4711, 0.2069, 0.8749], ["O", 0.0062, 0.4019, 0.7197], ["Ba", 0.6075, 0.154, 0.5252], ["O", 0.0706, 0.9582, 0.6372], ["Ba", 0.0116, 0.4144, 0.6574], ["Ba", 0.444, 0.287, 0.4526], ["O", 0.6987, 0.2304, 0.8796], ["Ba", 0.774, 0.0341, 0.8545], ["Sc", 0.2949, 0.3909, 0.8315], ["Ba", 0.1056, 0.1811, 0.7324], ["Sc", 0.3075, 0.3524, 0.6673], ["O", 0.7158, 0.0446, 0.664], ["Ba", 0.2537, 0.9072, 0.5931], ["O", 0.5241, 0.2394, 0.9517], ["Ba", 0.9079, 0.8296, 0.7636], ["O", 0.392, 0.3263, 0.7139], ["Ba", 0.8128, 0.474, 0.7442], ["O", 0.7118, 0.3444, 0.6919], ["Ba", 0.7774, 0.1505, 0.7262], ["Ba", 0.4807, 0.0044, 0.9535], ["Ba", 0.1413, 0.0055, 0.9063], ["Sc", 0.4462, 0.8989, 0.8639], ["Ba", 0.763, 0.2412, 0.9428], ["O", 0.7928, 0.953, 0.5903], ["O", 0.3717, 0.8689, 0.4014], ["O", 0.0834, 0.7544, 0.9509], ["O", 0.6111, 0.7701, 0.6583], ["Sc", 0.568, 0.9204, 0.7806], ["O", 0.5832, 0.6207, 0.8778], ["O", 0.3234, 0.5174, 0.4712], ["O", 0.6966, 0.7549, 0.429], ["O", 0.5725, 0.5522, 0.7128], ["Sc", 0.7487, 0.7279, 0.4801], ["O", 0.0005, 0.3108, 0.9522], ["Ba", 0.6959, 0.7732, 0.9341], ["O", 0.1658, 0.1366, 0.5813], ["O", 0.6766, 0.2082, 0.5853], ["Sc", 0.6426, 0.7117, 0.7064], ["O", 0.9977, 0.0397, 0.8557], ["O", 0.3888, 0.7329, 0.5737], ["O", 0.4983, 0.054, 0.4299], ["O", 0.6833, 0.2468, 0.4258], ["O", 0.4717, 0.757, 0.8243], ["O", 0.922, 0.2041, 0.6221], ["O", 0.4691, 0.4018, 0.6466], ["O", 0.2719, 0.9127, 0.9647], ["Ba", 0.0254, 0.7665, 0.4322], ["Sc", 0.69, 0.4993, 0.5247], ["Ba", 0.5096, 0.9682, 0.6839], ["O", 0.0968, 0.3213, 0.5155], ["Ba", 0.404, 0.1779, 0.7699], ["O", 0.125, 0.7406, 0.7546], ["O", 0.3519, 0.4073, 0.3949], ["O", 0.2222, 0.239, 0.4272], ["O", 0.4574, 0.3398, 0.8171], ["O", 0.59, 0.5321, 0.5695], ["Ba", 0.9928, 0.5329, 0.9553], ["Ba", 0.2433, 0.8578, 0.7952], ["Ba", 0.4752, 0.6906, 0.4451], ["O", 0.6798, 0.6028, 0.8014], ["Sc", 0.2021, 0.1841, 0.5294], ["O", 0.6105, 0.8806, 0.8803], ["O", 0.0531, 0.5088, 0.4309], ["O", 0.8692, 0.8565, 0.9781], ["O", 0.8253, 0.1337, 0.4989], ["O", 0.8675, 0.8873, 0.3968], ["Ba", 0.2672, 0.0233, 0.4522], ["O", 0.8251, 0.3019, 0.7898], ["O", 0.7724, 0.4796, 0.9556], ["Ba", 0.1661, 0.8817, 0.6982], ["O", 0.195, 0.3288, 0.7893], ["Ba", 0.6817, 0.3954, 0.8331], ["Ba", 0.2362, 0.3371, 0.9292], ["Ba", 0.3975, 0.5459, 0.5379], ["O", 0.3028, 0.5673, 0.8198], ["O", 0.5702, 0.4975, 0.4208], ["O", 0.7147, 0.871, 0.8068], ["O", 0.7071, 0.0146, 0.9544]]}, "structure_after_r2scan": {"lattice_angstrom": [[11.336, 0.0, 0.0], [0.0, 11.336, 0.0], [0.0, 0.0, 37.201]], "sites_fractional": [["Ga", 0.9864, 0.9835, 0.3801], ["Ga", 0.2548, 0.2712, 0.3805], ["Ga", 0.9712, 0.4756, 0.3883], ["Ga", 0.2774, 0.759, 0.3771], ["Ga", 0.4697, 0.9864, 0.3863], ["Ga", 0.7563, 0.2686, 0.382], ["Ga", 0.4913, 0.4729, 0.3781], ["Ga", 0.7537, 0.772, 0.3833], ["As", 0.1132, 0.3806, 0.3443], ["As", 0.3683, 0.1259, 0.3449], ["As", 0.1253, 0.8689, 0.3427], ["As", 0.3888, 0.6234, 0.3408], ["As", 0.6245, 0.3663, 0.3398], ["As", 0.8748, 0.1288, 0.3452], ["As", 0.6171, 0.8836, 0.3454], ["As", 0.87, 0.6243, 0.3481], ["Ga", 0.999, 0.2502, 0.3052], ["Ga", 0.2479, 0.9998, 0.3053], ["Ga", 0.9968, 0.7444, 0.3061], ["Ga", 0.2486, 0.5011, 0.3058], ["Ga", 0.495, 0.2427, 0.3042], ["Ga", 0.7483, 0.0017, 0.3064], ["Ga", 0.5056, 0.755, 0.3043], ["Ga", 0.7503, 0.5018, 0.3057], ["As", 0.125, 0.125, 0.2666], ["As", 0.375, 0.375, 0.2666], ["As", 0.125, 0.625, 0.2666], ["As", 0.375, 0.875, 0.2666], ["As", 0.625, 0.125, 0.2666], ["As", 0.875, 0.375, 0.2666], ["As", 0.625, 0.625, 0.2666], ["As", 0.875, 0.875, 0.2666], ["Ga", 0.0, 0.0, 0.2286], ["Ga", 0.25, 0.25, 0.2286], ["Ga", 0.0, 0.5, 0.2286], ["Ga", 0.25, 0.75, 0.2286], ["Ga", 0.5, 0.0, 0.2286], ["Ga", 0.75, 0.25, 0.2286], ["Ga", 0.5, 0.5, 0.2286], ["Ga", 0.75, 0.75, 0.2286], ["As", 0.125, 0.375, 0.1905], ["As", 0.375, 0.125, 0.1905], ["As", 0.125, 0.875, 0.1905], ["As", 0.375, 0.625, 0.1905], ["As", 0.625, 0.375, 0.1905], ["As", 0.875, 0.125, 0.1905], ["As", 0.625, 0.875, 0.1905], ["As", 0.875, 0.625, 0.1905], ["Ga", 0.0, 0.25, 0.1524], ["Ga", 0.25, 0.0, 0.1524], ["Ga", 0.0, 0.75, 0.1524], ["Ga", 0.25, 0.5, 0.1524], ["Ga", 0.5, 0.25, 0.1524], ["Ga", 0.75, 0.0, 0.1524], ["Ga", 0.5, 0.75, 0.1524], ["Ga", 0.75, 0.5, 0.1524], ["As", 0.125, 0.125, 0.1143], ["As", 0.375, 0.375, 0.1143], ["As", 0.125, 0.625, 0.1143], ["As", 0.375, 0.875, 0.1143], ["As", 0.625, 0.125, 0.1143], ["As", 0.875, 0.375, 0.1143], ["As", 0.625, 0.625, 0.1143], ["As", 0.875, 0.875, 0.1143], ["Ga", 0.995, 0.0049, 0.0764], ["Ga", 0.2512, 0.2496, 0.0747], ["Ga", 0.0002, 0.499, 0.0748], ["Ga", 0.2473, 0.7531, 0.0778], ["Ga", 0.5004, 0.0008, 0.0752], ["Ga", 0.7536, 0.2476, 0.0746], ["Ga", 0.5048, 0.4948, 0.0773], ["Ga", 0.7537, 0.7475, 0.0747], ["As", 0.1277, 0.376, 0.0354], ["As", 0.3736, 0.1211, 0.035], ["As", 0.1211, 0.8789, 0.0407], ["As", 0.3763, 0.6269, 0.0433], ["As", 0.6268, 0.372, 0.037], ["As", 0.8824, 0.1275, 0.0329], ["As", 0.6268, 0.8757, 0.0373], ["As", 0.8883, 0.6299, 0.0348], ["Ga", 0.036, 0.2284, 0.9934], ["Ga", 0.2198, 0.0056, 0.9989], ["Ga", 0.0057, 0.7866, 0.9945], ["Ga", 0.2766, 0.4984, 0.0029], ["Ga", 0.481, 0.2706, 0.9979], ["Ga", 0.7766, 0.9742, 0.9981], ["Ga", 0.5103, 0.7249, 0.004], ["Ga", 0.7361, 0.5182, 0.0013], ["O", 0.829, 0.4545, 0.5535], ["O", 0.3128, 0.8285, 0.6557], ["O", 0.3801, 0.3889, 0.985], ["Sc", 0.7039, 0.4108, 0.4463], ["O", 0.9204, 0.9589, 0.7211], ["O", 0.428, 0.9607, 0.8172], ["Ba", 0.4863, 0.565, 0.7727], ["Sc", 0.3938, 0.6018, 0.8604], ["O", 0.5512, 0.0232, 0.7477], ["Ba", 0.9041, 0.2467, 0.5531], ["Ba", 0.0258, 0.218, 0.8289], ["O", 0.3574, 0.1609, 0.5087], ["Ba", 0.1744, 0.4921, 0.749], ["O", 0.6184, 0.3576, 0.4934], ["Sc", 0.5206, 0.3643, 0.6951], ["O", 0.2353, 0.6706, 0.4166], ["Ba", 0.7207, 0.0093, 0.4431], ["O", 0.2095, 0.4725, 0.665], ["O", 0.6993, 0.8771, 0.5013], ["O", 0.1119, 0.0517, 0.5023], ["Ba", 0.6621, 0.3851, 0.6142], ["O", 0.3626, 0.4443, 0.8843], ["O", 0.6292, 0.6308, 0.9866], ["Ba", 0.3879, 0.6213, 0.6413], ["O", 0.8515, 0.3817, 0.4052], ["O", 0.6015, 0.6435, 0.5071], ["O", 0.1463, 0.1256, 0.9743], ["Sc", 0.6438, 0.7052, 0.8372], ["O", 0.2075, 0.0025, 0.7519], ["Ba", 0.843, 0.853, 0.6574], ["O", 0.3911, 0.9993, 0.8956], ["Sc", 0.0646, 0.1049, 0.6274], ["O", 0.5408, 0.7687, 0.7374], ["O", 0.0535, 0.0053, 0.4235], ["O", 0.7989, 0.6641, 0.7057], ["Ba", 0.9894, 0.5218, 0.5059], ["Sc", 0.2717, 0.7386, 0.9432], ["Sc", 0.7523, 0.0829, 0.6161], ["O", 0.2425, 0.562, 0.9584], ["O", 0.9207, 0.7401, 0.4921], ["Sc", 0.2288, 0.4974, 0.4285], ["Ba", 0.5262, 0.4959, 0.9364], ["O", 0.7879, 0.5255, 0.4779], ["Ba", 0.5988, 0.7598, 0.5696], ["Ba", 0.9057, 0.9376, 0.5288], ["O", 0.3221, 0.743, 0.8885], ["O", 0.2213, 0.2349, 0.8702], ["O", 0.4508, 0.7512, 0.9584], ["Ba", 0.0021, 0.2036, 0.4573], ["O", 0.1439, 0.2109, 0.6645], ["Ba", 0.4807, 0.1896, 0.8781], ["O", 0.0045, 0.3831, 0.7203], ["Ba", 0.6027, 0.1326, 0.5233], ["O", 0.0563, 0.9369, 0.6386], ["Ba", 0.0009, 0.3991, 0.6569], ["Ba", 0.4398, 0.2823, 0.4536], ["O", 0.7131, 0.203, 0.8772], ["Ba", 0.7829, 0.0091, 0.8483], ["Sc", 0.299, 0.3653, 0.834], ["Ba", 0.0607, 0.1559, 0.7309], ["Sc", 0.2867, 0.3212, 0.6678], ["O", 0.6932, 0.0258, 0.6627], ["Ba", 0.2364, 0.8815, 0.5964], ["O", 0.5234, 0.2335, 0.9512], ["Ba", 0.8722, 0.7767, 0.7599], ["O", 0.3651, 0.3088, 0.7161], ["Ba", 0.8107, 0.4425, 0.7436], ["O", 0.6854, 0.3178, 0.7006], ["Ba", 0.7438, 0.1116, 0.7275], ["Ba", 0.4799, 0.9948, 0.9577], ["Ba", 0.1638, 0.0173, 0.9016], ["Sc", 0.4474, 0.8718, 0.8638], ["Ba", 0.7652, 0.2314, 0.9422], ["O", 0.7799, 0.9356, 0.5902], ["O", 0.3714, 0.8649, 0.4013], ["O", 0.0803, 0.7384, 0.9539], ["O", 0.5946, 0.7451, 0.6523], ["Sc", 0.5439, 0.8852, 0.7798], ["O", 0.5763, 0.5895, 0.8744], ["O", 0.3199, 0.5112, 0.4712], ["O", 0.6976, 0.747, 0.429], ["O", 0.5267, 0.5338, 0.7041], ["Sc", 0.7449, 0.7199, 0.4811], ["O", 0.9978, 0.3025, 0.9513], ["Ba", 0.7071, 0.7756, 0.9356], ["O", 0.1528, 0.1134, 0.5818], ["O", 0.6706, 0.1937, 0.583], ["Sc", 0.6273, 0.6763, 0.6989], ["O", 0.0216, 0.0001, 0.8461], ["O", 0.37, 0.7092, 0.5745], ["O", 0.4981, 0.0506, 0.43], ["O", 0.6865, 0.239, 0.4253], ["O", 0.478, 0.7283, 0.8228], ["O", 0.9059, 0.1819, 0.6228], ["O", 0.449, 0.3549, 0.6467], ["O", 0.2637, 0.911, 0.9614], ["Ba", 0.0239, 0.7602, 0.4334], ["Sc", 0.6812, 0.4882, 0.5248], ["Ba", 0.4932, 0.9355, 0.6825], ["O", 0.0919, 0.3089, 0.5182], ["Ba", 0.375, 0.15, 0.7708], ["O", 0.1001, 0.718, 0.759], ["O", 0.3503, 0.4046, 0.3943], ["O", 0.2175, 0.24, 0.427], ["O", 0.4572, 0.308, 0.8186], ["O", 0.5748, 0.5114, 0.5694], ["Ba", 0.9932, 0.525, 0.9551], ["Ba", 0.1836, 0.8649, 0.8029], ["Ba", 0.4721, 0.6836, 0.4475], ["O", 0.6982, 0.5812, 0.801], ["Sc", 0.1949, 0.1689, 0.5309], ["O", 0.6227, 0.8489, 0.8763], ["O", 0.0488, 0.5093, 0.4309], ["O", 0.8728, 0.8591, 0.9792], ["O", 0.8239, 0.1248, 0.4991], ["O", 0.8677, 0.8816, 0.396], ["Ba", 0.2652, 0.0199, 0.4524], ["O", 0.829, 0.2604, 0.7896], ["O", 0.7723, 0.4709, 0.9552], ["Ba", 0.1439, 0.8557, 0.7022], ["O", 0.1879, 0.3099, 0.7933], ["Ba", 0.684, 0.3668, 0.8312], ["Ba", 0.2362, 0.3292, 0.9308], ["Ba", 0.3806, 0.5224, 0.5388], ["O", 0.31, 0.5366, 0.8168], ["O", 0.5677, 0.4923, 0.4213], ["O", 0.7005, 0.8549, 0.8034], ["O", 0.7054, 0.0086, 0.9554]]}, "definitions": "The barrier for holes is the channel's valence edge less the insulator's, and that for electrons is the insulator's conduction edge less the channel's. By our own rule, the glass's valence edge passes over one filled level for every 20 anions, which in oxides usually puts it 0.2 to 0.7 eV under the highest, and with nitrogen can put it further. Its conduction edge passes over up to as many empty levels that are spread over fewer than ten atoms.", "run_times": ["r²SCAN and HSE06 on the channel's crystal in our DFT code (8 atoms): 46 s on 16 vCPUs (Intel Xeon).", "melt, quench and vibrations of the glass with PET-MAD, 6 runs (99 atoms): 1,649 to 1,700 s each on 4 vCPUs (AMD EPYC).", "r²SCAN relaxation of the glass in our DFT code, 6 runs (99 atoms): 242 to 866 s each on 16 vCPUs (AMD EPYC).", "levels of the glass in our DFT code, once with HSE06 and twice with dielectric-dependent PBE0, 6 runs (99 atoms): 362 to 1,234 s each on 16 vCPUs (AMD EPYC, Intel Xeon).", "melt and quench of the insulator on the channel with PET-MAD, 10 runs (216 atoms): 477 to 1,431 s each on 16 vCPUs (AMD EPYC, Intel Xeon).", "r²SCAN relaxation of the stack in our DFT code, 10 runs (216 atoms): 334 to 877 s each on 16 vCPUs (AMD EPYC, Intel Xeon)."]}